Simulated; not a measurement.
{"formula": "BaCuO2(O2)", "space_group": "P-1", "property": "lattice thermal conductivity", "of": {"temperature_K": 300}, "method": {"name": "the phonons' Boltzmann equation with three-phonon, four-phonon and isotope scattering but none by spins, and wave-like tunnelling between branches, on forces from r²SCAN", "program": "The DFT code, and phono3py 4.13, with our own scripts for the force constants, the four-phonon rates and the isotopes' scattering", "known_error": "In our test of r²SCAN near 300 K on 44 crystals that are bonded in three dimensions, it lay typically 13% above single crystals' measured values and 50% above polycrystals', and one in ten was off by a factor of 2. None of those was a metal or a magnet, or held hydrogen. Our first tests had four-phonon rates from the quartic constants alone. With this record's method, on r²SCAN's or r²SCAN+rVV10's forces from the DFT code, 68 crystals' conductivities near 300 K lay a median of 12% above their measured values, and missed them by a factor of 1.3 on average. Most of those have no molecular ion."}, "notes": ["The crystal is taken as perfectly ordered, and any mixing of its elements on one kind of site, as in a solid solution, would usually lower the conductivity, and greatly if their masses differ widely.", "The conductivity is a mean over directions, for the perfect lattice as it is at 0 K, whether or not that survives to this temperature.", "The force constants were fitted to the forces in 142 randomly displaced supercells, with Born charges found by perturbation theory with PBEsol, on the crystal as relaxed in that.", "The forces are those of the antiferromagnetic state that was calculated, at 0 K. Heat that the spins carry is left out, and so is their scattering of phonons. That scattering would lower the lattice's part, above all where the spins are disordered. In our test at 300 K, MnF₂, MnO and MnTe, and NiO and Fe₂O₃ with a U, came out at 0.7 to 1.4 times their measured conductivities, but Cr₂O₃ at 3.4 times.", "The strongest bonds set the cubic forces' share, which says little of a loosely held atom.", "The carriers' medians are weighted by the heat that each mode carries, and that of the free path needn't be the product of the other two. These medians follow whichever modes still carry the heat, so more scattering can raise them.", "Branches are counted from the lowest at each wavevector.", "The phonons' mesh has 693 wavevectors, and a listed mode's share of the heat is that of all its equivalent wavevectors together. The modes nearest Γ also stand for the longer waves that the mesh misses, so their shares, and those of the lowest frequencies, depend on the mesh.", "Tunnelling between branches is in the conductivity, and is left out of the shares of the heat and of the medians.", "The grains' walls are taken to scatter every phonon. The values by axis within one grain have the bulk crystal's tunnelling.", "The heat capacity and the diffusivity too are the vibrations' alone.", "Wavevectors q are in the reciprocal axes of the conventional cell.", "The remaining notes are on the crystal's structure and ground state.", "Where the moments lie on non-metals, the gap in r²SCAN can be far narrower than a hybrid functional's.", "r²SCAN can choose the wrong magnetic order, or give one to a crystal that really has none."], "structure": {"cell": {"a": 4.626, "b": 5.967, "c": 6.835, "alpha": 72.58, "beta": 86.85, "gamma": 85.14}, "sites": [["Ba", "2i", 0.22, 0.0949, 0.2058], ["Cu", "2i", 0.1868, 0.3914, 0.6494], ["O", "2i", 0.0675, 0.6947, 0.5058], ["O", "2i", 0.2622, 0.0988, 0.8063], ["O", "2i", 0.3229, 0.6162, 0.1267], ["O", "2i", 0.4649, 0.518, 0.7711]], "relaxed_in": "r²SCAN", "starting_structure": "a calculated one from the Alexandria database"}, "values": {"conductivity_W_per_m_K": 2.8, "conductivity_by_axis_W_per_m_K": {"a": 2.6, "b": 2.8, "c": 2.5}, "principal_conductivities_W_per_m_K": [2.0, 2.7, 3.6], "isotopically_pure_conductivity_W_per_m_K": 2.8, "conductivity_in_100_nm_grains_W_per_m_K": 2.1, "conductivity_by_axis_within_one_100_nm_grain_W_per_m_K": {"a": 2.0, "b": 2.1, "c": 1.9}, "frequency_below_which_heat_is_carried_in_100_nm_grains_cm-1": {"50%": 46, "90%": 128}, "percent_of_heat_by_the_lowest_three_branches_in_100_nm_grains": 75, "lattice_thermal_diffusivity_mm2_per_s": 1.3, "isochoric_heat_capacity_MJ_per_m3_K": 2.2, "heat_carriers": {"median_free_path_nm": 24, "median_speed_km_per_s": 2.2, "median_lifetime_ps": 9.4, "percent_of_heat_capacity_that_carries_half_the_heat": 1.0}, "frequency_below_which_heat_is_carried_cm-1": {"50%": 38, "90%": 105}, "percent_of_heat_by_frequency_cm-1": {"0 to 20": 19, "20 to 40": 33, "40 to 60": 24, "60 to 80": 8, "80 to 100": 5, "100 to 120": 3, "120 to 140": 1, "140 to 160": 2, "over 160": 5}, "percent_of_heat_by_branch": {"1": 32, "2": 29, "3": 21, "4": 4, "5": 3, "6": 2, "7 to 36": 11}, "modes_that_carry_the_most_heat": [{"branch": 2, "at": "q = (1/11, 0, 0)", "equivalent_wavevectors": 2, "frequency_cm-1": 16, "speed_km_per_s": 3.0, "lifetime_ps": 55, "percent_of_heat": 2.4}, {"branch": 3, "at": "q = (0, 0, 1/7)", "equivalent_wavevectors": 2, "frequency_cm-1": 27, "speed_km_per_s": 3.8, "lifetime_ps": 30, "percent_of_heat": 2.2}, {"branch": 3, "at": "q = (1/11, 0, 0)", "equivalent_wavevectors": 2, "frequency_cm-1": 24, "speed_km_per_s": 3.6, "lifetime_ps": 35, "percent_of_heat": 2.1}, {"branch": 3, "at": "q = (0, 1/9, 0)", "equivalent_wavevectors": 2, "frequency_cm-1": 30, "speed_km_per_s": 4.6, "lifetime_ps": 21, "percent_of_heat": 2.0}, {"branch": 2, "at": "q = (0, 1/9, 0)", "equivalent_wavevectors": 2, "frequency_cm-1": 17, "speed_km_per_s": 2.8, "lifetime_ps": 55, "percent_of_heat": 1.9}, {"branch": 1, "at": "q = (0, 1/9, 1/7)", "equivalent_wavevectors": 2, "frequency_cm-1": 10, "speed_km_per_s": 2.4, "lifetime_ps": 63, "percent_of_heat": 1.8}, {"branch": 2, "at": "q = (0, 0, 1/7)", "equivalent_wavevectors": 2, "frequency_cm-1": 18, "speed_km_per_s": 2.9, "lifetime_ps": 32, "percent_of_heat": 1.4}, {"branch": 1, "at": "q = (0, 1/9, 0)", "equivalent_wavevectors": 2, "frequency_cm-1": 12, "speed_km_per_s": 2.2, "lifetime_ps": 59, "percent_of_heat": 1.3}], "heat_capacity_weighted_anharmonic_linewidth_percent_of_frequency": 2.5, "cubic_forces_at_classical_thermal_displacements_percent_of_harmonic": 19, "four_phonon_percent_of_heat_carrying_phonons_scattering": 9, "tunnelling_percent_of_conductivity": 6}, "ground_state": {"method": "r²SCAN", "program": "dft", "energy_above_hull_meV_per_atom": 83, "magnetic_order": "antiferromagnetic"}, "notes_on_the_results": {"notes": ["The isotopes' scattering is by Tamura's formula, with each atom's density of modes from our own sum over 27,777 wavevectors, in place of phono3py's widths.", "The four-phonon rates are our own sum of the golden rule. Beside the quartic constants, their amplitude has the cubic ones in second order, which cancel much of the quartic term where stiff bonds swing.", "Resonances, which the three-phonon rates already count, are subtracted from the four-phonon ones, and a rate that then falls below zero is set to zero.", "The direction of the lowest principal value lies 40° from c.", "The conductivity would be 9% higher without four-phonon scattering, and 1% lower in the relaxation-time approximation.", "Our own correction for the longest sound waves, which phono3py's mesh samples poorly, gives 13% of the conductivity.", "Tunnelling isn't calculated again for the mean values without four-phonon scattering, with one isotope of each element and in grains, but is held at 0.17 W/(m K).", "By the fitted force constants, the lowest optical mode at Γ is 73 cm⁻¹, with 78% of its kinetic energy on Ba, 12% on Cu and 10% on O; and the lowest mode of the waves that double the cell, at q = (0, 1/2, 1/2), is 29 cm⁻¹, with 43% of its kinetic energy on Ba, 29% on Cu and 28% on O. Under 40 cm⁻¹ the fit can be off by tens of cm⁻¹, and can hide a weak instability.", "A separate calculation of its harmonic spectrum, by frozen waves, found no imaginary mode at its own wavevectors."]}, "run_times": {"this_property": ["Drawing of randomly displaced supercells: 2 s on 4 vCPUs (Intel Xeon).", "r²SCAN single point, 146 runs (spin-polarised): from 14 s (36 atoms, 12 k-points) to 76 s (60 atoms, 3×3×3 k-mesh) on 16 vCPUs (AMD EPYC), summing to 66 min.", "PBEsol single point, 2 runs (12 atoms): 22 s (216 k-points) and 28 s (60 k-points, spin-polarised) on 4 vCPUs (AMD EPYC).", "PBEsol single point (12 atoms, 288 k-points): 8 s on 16 vCPUs (AMD EPYC).", "PBEsol relaxation, 3 runs (12 atoms): from 8 s (120 k-points, 2 steps) to 48 s (112 k-points, spin-polarised, 15 steps) on 16 vCPUs (AMD EPYC), summing to 93 s.", "PBEsol single point with band energies (12 atoms, 128 k-points, bands at 359 k-points): 14 s on 16 vCPUs (AMD EPYC).", "PBEsol single point with band energies, 2 runs (12 atoms, 128 k-points): 18 s (bands at 30 k-points) and 19 s (bands at 37 k-points) on 4 vCPUs (AMD EPYC).", "PBEsol DFPT permittivity and Born charges with their ground state (12 atoms, 216 k-points, further k-points of its own for the field's response): 23 s on 16 vCPUs (AMD EPYC).", "phono3py and our own script, phonon Boltzmann transport with three-phonon scattering and randomly sampled four-phonon processes, after a fit of force constants to given forces (12 atoms, 693 three-phonon q-points): 17 min on 16 vCPUs (AMD EPYC).", "Together these used 23 vCPU-hours."]}}